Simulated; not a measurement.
{"formula": "Cr2Ru2N", "space_group": "R-3m", "property": "Mössbauer parameters", "of": {"nucleus": "99Ru"}, "method": {"name": "r²SCAN", "program": "dft", "known_error": "In our tests its isomer shifts missed 11 measured ones by 0.06 mm/s on average, of a range of 1.9."}, "notes": ["The parameters are for atoms at rest. Velocities are for the γ ray of 89.4 keV. The coupling is eQVzz, for the excited level's tabulated quadrupole moment Q of +231 mb (Stone, IAEA, INDC(NDS)-0833, 2021).", "The hyperfine field rests on the calculated magnetic order, leaves out its orbital and dipolar parts, which can be as large, and isn't given as a value. In our tests on two oxides, with parallel spins, it was 0.9 and 2.9 times the measured one.", "The isomer shift is against Ru metal, from the density at the nucleus by a straight line that is fitted to the measured shifts of 11 sites. Four of those are complex ions, which we calculated in salts of our own choice. We haven't compared this nucleus's calculated couplings with measured ones.", "The gradients are those of the magnetic state, whose order, uneven filling of the orbitals or slight distortion can give a site a gradient or an asymmetry that the structure's symmetry forbids.", "The gradient at Ru depends on how its open d shell is filled, which spin–orbit coupling, left out here, can change. In our tests on four salts of Fe with nearly degenerate d orbitals, the splittings were mostly 1.6 to 3 times too large.", "Where the asymmetry is near 1, the signs and Vzz's axis say little.", "The remaining notes are on the crystal's structure and ground state.", "r²SCAN can give a metal moments that are too large, or that the real one lacks, and can choose the wrong order.", "r²SCAN puts the magnetic metals Cr, Fe and Co too low in energy beside many of their compounds, so this crystal's energy above the hull may be too high."], "caution": "The crystal's structure or ground state is in some doubt; see the notes after the results.", "structure": {"cell": {"a": 2.713, "c": 26.473}, "sites": [["Cr", "6c", 0, 0, 0.3796], ["Ru", "6c", 0, 0, 0.124], ["N", "3a", 0, 0, 0]], "relaxed_in": "r²SCAN", "starting_structure": "a calculated one, made by putting other elements into a structure from the Materials Project or the Crystallography Open Database and relaxing it with the learned potential PET-OMat"}, "values": {"sites": {"Ru": {"isomer_shift_mm_per_s": 0.02, "quadrupole_coupling_mm_per_s": 0.07, "Vzz_1e21_V_per_m2": 0.97, "asymmetry": 0.95, "Vzz_axis": "at 79° to its shortest bond (to Cr)", "contact_hyperfine_field_T": null}}}, "ground_state": {"method": "r²SCAN", "program": "dft", "energy_above_hull_meV_per_atom": 170, "magnetic_order": "antiferromagnetic"}, "notes_on_the_results": {"notes": ["At Ru the calculation gives a contact hyperfine field of size 1.1 T.", "By Löwdin's projections, Ru's d orbitals hold 7.22 electrons, and dxy + dx²−y² − (dxz + dyz)/2 − dz² is +0.05, with z along the axis of Vzz. These counts move charge from anions to cations, so they compare only between sites with like neighbours, and to about 0.03 electron. A positive imbalance makes Vzz more positive, but uneven p orbitals, which aren't counted, often outweigh it.", "The remaining notes are on the crystal's structure and ground state.", "In its magnetic order, a distortion strains the crystal by up to 0.2% and shifts atoms by up to 0.02 Å, which is averaged out in the structure that is given."]}, "run_times": {"this_property": ["r²SCAN single point with electric field gradients, 2 runs (20 atoms, spin-polarised): 80 s (405 k-points) and 2.7 min (864 k-points) on 16 vCPUs (AMD EPYC).", "r²SCAN single point (20 atoms, 600 k-points, spin-polarised): 1.9 min on 16 vCPUs (AMD EPYC).", "Together these used 95 vCPU-minutes."]}}